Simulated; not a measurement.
{"film": "amorphous In–Ga–Zn oxide (In:Ga:Zn = 10:1:1)", "defect": "one added H", "method": "Plane-wave PAW DFT in VASP 6.6.1, with the potentials In_d, Ga_d_GW, Zn, O and H, at 450 eV, in a periodic amorphous cell of about 72 metal atoms, made self-consistent at the one k-point (¼, ¼, ¼). Each run begins with a rough one in PBEsol, which in a charged cell gives a BRMIX warning, as it starts from neutral atoms. Every run is a single point at a structure that r²SCAN relaxed in our DFT code, in a cell that a learned potential had quenched. A defect's structure is a minimum from a search about one site. It needn't be the lowest there, nor its charge the stable one. The cell has one defect for about 100 O, and a uniform background cancels any charge. Its O are matched to the perfect film's by the least movement, which also names any vacant site, and a distance from the defect is from the nearest of that site and its H. The O K edge is the absorption of X-rays by one O's 1s electron, in the dipole approximation, as the mean of three polarisations. The cell is made self-consistent, without spin, with a whole 1s electron or half of one taken from that O and from the cell, in the meta-GGA r²SCAN or LAK. With that density held, the empty levels are found at four special k-points. A line's energy is its level, plus the cost in total energy of the whole hole in the same functional, plus one constant for each method, which puts crystalline ZnO's highest peak at 537.6 eV, the median of seven published spectra, which span 1.1 eV. Lines are Gaussians, 1 eV wide at half height, and there are no vibrations or excitations of a second electron. Everything is for 528 to 548 eV. The edge is where the cross-section first reaches 0.25 Mb, the mean energy is weighted by it, and a peak is a maximum that stands out by 3% of the highest. An initial-state shift is the depth of r²SCAN's 1s level with no hole, less the mean in the perfect cell. For that, the levels of the half of the atoms that lie furthest from the defect are aligned with the perfect cell's. The O is the hydroxyl's, or at a vacancy the one within 4 Å whose level the vacancy changes most, up or down. It's compared with the O at the same site of the perfect film. A film's spectrum would be the mean over all its O. The initial-state shifts aren't corrected for the charged defect's periodic images or background. In, Ga and Zn count as bonded to O within 2.65, 2.35 and 2.5 Å, and to H within 2.45, 2.2 and 2.25, and H to O within 1.3. Sites with no such form, which can be most of them, give no value. Two sites that lead to one form count once, and a quantity is over those that have it in all its methods.", "film's_making": "The film is modelled by 7 cubic, periodic and stoichiometric cells of 177 atoms, with no surface and no hydrogen of their own. A learned potential cooled each from a melt, at 30 K/ps from 1,900 to 700 K, at no pressure. Most compositions were cooled more slowly, but those like this one then tend to crystallise. 1 more of this film's cells was dropped for beginning to crystallise. r²SCAN relaxed the cells to zero pressure, though a cube keeps a shear stress of about 1 GPa, and aged them: it put a vacancy (neutral, and +2) or a proton at each O, or a hydride beside each metal atom, relaxed, undid that and relaxed again, and kept any form that was over 0.04 eV lower with no O–O or metal–metal bond. A wider search can still find lower ones. A sputtered or ALD film isn't made so, and its structure may differ.", "known_errors": "At three sites in r²SCAN with a whole hole, a 3×3×3 mesh in place of the four k-points changed the cross-section by 1% on average, and moved the edge and peaks by at most 0.1 eV, though a faint peak can come or go. No larger cell was tried, and no second code has repeated a spectrum.", "lab_check": "Six measured peaks of crystalline β-Ga₂O₃, In₂O₃ and Mg(OH)₂ were compared with our nearest ones. On the scale that we had fixed beforehand, from the highest peaks of ZnO and MgO, r²SCAN's with a whole hole were 1.0 eV off on average, or 30% of the peaks' spacing, which misses our bar of 15%. That matched different peaks of MgO, so after seeing the spectra we set the scale here on ZnO alone. On it the miss is 0.5 eV (15%) with a whole hole in either functional, which is no fresh test. Half a hole does as well on the oxides, but gives no separate first peak in the hydroxide. The heights weren't checked, and we found no measured spectrum of a film like these or of a defect.", "summary_of": "O K edges", "density_g/cm³": 6.57, "cells": 7, "the change from the perfect film in the edge of a hydroxyl's O at charge +1, in eV": {"values": 28, "how_many_of_those_are_of_a_form_that": {"leaves a lasting rearrangement of the film": 11, "relaxes to another structure in HSE06": 3, "lies over another that a wider search found at its site": 4}, "mean": {"r²SCAN, whole hole": 2.0, "r²SCAN, half a hole": 2.18, "LAK, whole hole": 2.09}, "standard_deviation": {"r²SCAN, whole hole": 0.36, "r²SCAN, half a hole": 0.4, "LAK, whole hole": 0.36}, "least": {"r²SCAN, whole hole": 1.07, "r²SCAN, half a hole": 1.17, "LAK, whole hole": 1.19}, "most": {"r²SCAN, whole hole": 2.41, "r²SCAN, half a hole": 2.69, "LAK, whole hole": 2.49}, "mean_by_the_atom's_neighbours,_or_for_a_hydroxyl's_H_by_its_O's": {"In2 (6 values)": {"r²SCAN, whole hole": 1.86, "r²SCAN, half a hole": 2.04, "LAK, whole hole": 1.97}, "In2Zn (7 values)": {"r²SCAN, whole hole": 2.12, "r²SCAN, half a hole": 2.32, "LAK, whole hole": 2.2}, "In3 (13 values)": {"r²SCAN, whole hole": 1.97, "r²SCAN, half a hole": 2.14, "LAK, whole hole": 2.05}}}, "the change from the perfect film in the mean energy of a hydroxyl's O at charge +1, in eV": {"values": 28, "how_many_of_those_are_of_a_form_that": {"leaves a lasting rearrangement of the film": 11, "relaxes to another structure in HSE06": 3, "lies over another that a wider search found at its site": 4}, "mean": {"r²SCAN, whole hole": 1.01, "r²SCAN, half a hole": 1.51, "LAK, whole hole": 1.02}, "standard_deviation": {"r²SCAN, whole hole": 0.21, "r²SCAN, half a hole": 0.22, "LAK, whole hole": 0.22}, "least": {"r²SCAN, whole hole": 0.57, "r²SCAN, half a hole": 1.16, "LAK, whole hole": 0.63}, "most": {"r²SCAN, whole hole": 1.58, "r²SCAN, half a hole": 2.05, "LAK, whole hole": 1.61}, "mean_by_the_atom's_neighbours,_or_for_a_hydroxyl's_H_by_its_O's": {"In2 (6 values)": {"r²SCAN, whole hole": 0.99, "r²SCAN, half a hole": 1.51, "LAK, whole hole": 0.99}, "In2Zn (7 values)": {"r²SCAN, whole hole": 0.95, "r²SCAN, half a hole": 1.48, "LAK, whole hole": 0.98}, "In3 (13 values)": {"r²SCAN, whole hole": 1.02, "r²SCAN, half a hole": 1.48, "LAK, whole hole": 1.02}}}, "the edge of a hydroxyl's O at charge +1, in eV": {"values": 28, "how_many_of_those_are_of_a_form_that": {"leaves a lasting rearrangement of the film": 11, "relaxes to another structure in HSE06": 3, "lies over another that a wider search found at its site": 4}, "mean": {"r²SCAN, whole hole": 533.27, "r²SCAN, half a hole": 533.32, "LAK, whole hole": 533.31}, "standard_deviation": {"r²SCAN, whole hole": 0.32, "r²SCAN, half a hole": 0.38, "LAK, whole hole": 0.31}, "least": {"r²SCAN, whole hole": 532.49, "r²SCAN, half a hole": 532.43, "LAK, whole hole": 532.53}, "most": {"r²SCAN, whole hole": 533.74, "r²SCAN, half a hole": 533.96, "LAK, whole hole": 533.8}, "mean_by_the_atom's_neighbours,_or_for_a_hydroxyl's_H_by_its_O's": {"In2 (6 values)": {"r²SCAN, whole hole": 533.11, "r²SCAN, half a hole": 533.18, "LAK, whole hole": 533.16}, "In2Zn (7 values)": {"r²SCAN, whole hole": 533.41, "r²SCAN, half a hole": 533.46, "LAK, whole hole": 533.44}, "In3 (13 values)": {"r²SCAN, whole hole": 533.26, "r²SCAN, half a hole": 533.29, "LAK, whole hole": 533.3}}}, "the mean energy of a hydroxyl's O at charge +1, in eV": {"values": 28, "how_many_of_those_are_of_a_form_that": {"leaves a lasting rearrangement of the film": 11, "relaxes to another structure in HSE06": 3, "lies over another that a wider search found at its site": 4}, "mean": {"r²SCAN, whole hole": 539.29, "r²SCAN, half a hole": 539.92, "LAK, whole hole": 539.29}, "standard_deviation": {"r²SCAN, whole hole": 0.3, "r²SCAN, half a hole": 0.27, "LAK, whole hole": 0.32}, "least": {"r²SCAN, whole hole": 538.8, "r²SCAN, half a hole": 539.47, "LAK, whole hole": 538.74}, "most": {"r²SCAN, whole hole": 539.94, "r²SCAN, half a hole": 540.45, "LAK, whole hole": 539.98}, "mean_by_the_atom's_neighbours,_or_for_a_hydroxyl's_H_by_its_O's": {"In2 (6 values)": {"r²SCAN, whole hole": 539.21, "r²SCAN, half a hole": 539.83, "LAK, whole hole": 539.19}, "In2Zn (7 values)": {"r²SCAN, whole hole": 539.24, "r²SCAN, half a hole": 539.91, "LAK, whole hole": 539.23}, "In3 (13 values)": {"r²SCAN, whole hole": 539.32, "r²SCAN, half a hole": 539.92, "LAK, whole hole": 539.32}}}}